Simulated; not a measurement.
{"material": "GaN with Er on 41.7% of the cation sites, stress-free", "series": ["GaN with 20 X on cation sites, in a cell of 48 formula units, stress-free: the element X changes", "GaN with n Er on cation sites, in a cell of 48 formula units, stress-free: the number n changes"], "method": "Plane-wave PAW DFT in our DFT code, with static nuclei, in a neutral periodic cell of 48 formula units, Ga28Er20N48. Structures were searched with the learned potential PET-MAD, which also proposed the steps, and relaxed on r²SCAN+rVV10's forces at the k-point (¼, ¼, ¼). Values in r²SCAN, PBEsol and LDA are each relaxed again in that functional, on its own lattice, and HSE06's are single points on the r²SCAN+rVV10 structures. Energies, gaps and charges are taken on four k-points that include Γ, after a search for lower electronic states, which also tries spin in the main method, and in the others if the gap is narrow. A gap is between the last filled and the first empty level there, a defect's included. The smooth cutoff is centred at 570 eV, or 510 eV in HSE06. The cell's size and c/a are free, and it keeps its hexagonal or cubic shape. The cations are in one fixed quasi-random arrangement. The 4f shell of Er is held in the core. Coordinations are Hoppe's effective ones, with their weighted bond lengths. The layered structure is the wurtzite's own cell, relaxed with each column's mean buckling held at zero, so it needn't be a minimum. Rock salt and zinc blende have a quasi-random arrangement of their own. Two cells' levels are lined up by the mean electrostatic potential at their N atoms. There is no vibrational, surface or interface energy.", "known_errors": ["The checks against measurements give mean differences, for r²SCAN+rVV10 unless another method is named. Our marks were set beforehand. A value's is in brackets, and changes between compositions or stresses have to be within 50% of their size, with 80% going the right way.", "The lattice constant a, against AlScN and GaScN films: 0.8% off on 13 values (mark 1%); the changes are 31% off; 9 of 9 go the right way. This met our marks.", "The ratio c/a, against AlScN, AlBN, GaScN and ZnMgO films: 0.9% off on 20 values (mark 1.5%); the changes are 33% off; 12 of 12 go the right way. This met our marks.", "The HSE06 gap, against AlScN, AlBN, AlYN and ZnMgO films: 12% off on 13 values (mark 10%); the changes are 39% off; 7 of 8 go the right way. This missed our marks.", "The dopant's share past which rock salt is lower than wurtzite, against where it first appears in films: 33% off on 4 values (mark 25%). This missed our marks. It's 49% against 35 to 40% in AlScN, 37% against 58% in ZnMgO, and 19% against 30% in AlCrN.", "Other dopants weren't checked, nor the effects of vacancies or strain.", "VASP's r²SCAN+rVV10 differs by 1% on 7 energies (of 339 meV per formula unit on average).", "In undoped crystals, on 33 energies (of 350 meV per formula unit on average), the differences from the RPA are 3% for r²SCAN+rVV10, 5% for r²SCAN, 9% for PBEsol, 6% for LDA and 4% for HSE06.", "A doped cell's stress-free phases are searched twice, the second time harder. So a lower form may remain.", "Another quasi-random arrangement of the dopants changed 36 energies between phases by 5% on average, and 27 meV per formula unit at most."], "energy_over_the_wurtzite_phase_meV_per_formula_unit": {"layered hexagonal (held flat)": {"r²SCAN+rVV10": 183.8, "r²SCAN": 190.8, "PBEsol": 165.7, "LDA": 170.1, "HSE06": 189.8, "methods_agree_on_the_sign": "yes"}, "rock salt": {"r²SCAN+rVV10": 300.7, "r²SCAN": 344.4, "PBEsol": 283.5, "LDA": 280.4, "HSE06": 358.8, "methods_agree_on_the_sign": "yes"}, "zinc blende": {"r²SCAN+rVV10": 78.7, "r²SCAN": 77.6, "PBEsol": 73.9, "LDA": 74.5, "HSE06": 82.6, "methods_agree_on_the_sign": "yes"}}, "lowest_of_these": {"r²SCAN+rVV10": "wurtzite", "r²SCAN": "wurtzite", "PBEsol": "wurtzite", "LDA": "wurtzite", "HSE06": "wurtzite"}, "changes": {"from": "GaN, stress-free", "the layered hexagonal (held flat) phase's energy over the wurtzite phase's, in meV per formula unit": {"r²SCAN+rVV10": -306.4, "r²SCAN": -304.6, "PBEsol": -302.4, "LDA": -316.9, "HSE06": -299.9, "methods_agree_on_the_sign": "yes"}, "the rock salt phase's energy over the wurtzite phase's, in meV per formula unit": {"r²SCAN+rVV10": -590.6, "r²SCAN": -602.7, "PBEsol": -577.0, "LDA": -600.2, "HSE06": -596.3, "methods_agree_on_the_sign": "yes"}, "the zinc blende phase's energy over the wurtzite phase's, in meV per formula unit": {"r²SCAN+rVV10": 65.0, "r²SCAN": 63.6, "PBEsol": 62.3, "LDA": 63.7, "HSE06": 63.7, "methods_agree_on_the_sign": "yes"}, "the wurtzite phase's gap, in eV": {"r²SCAN+rVV10": -0.17, "r²SCAN": -0.14, "PBEsol": -0.11, "LDA": -0.19, "HSE06": -0.27, "methods_agree_on_the_sign": "yes"}, "the wurtzite phase's last filled and first empty levels, in eV": {"HSE06": [-0.66, -0.94]}}, "phases": {"wurtzite": {"search": "PET-MAD relaxed 51 starts, of which 51 kept this phase, and r²SCAN+rVV10 refined 2.", "r²SCAN+rVV10": {"a_A": 3.438, "c_A": 5.312, "c_over_a": 1.545, "mean_u": 0.3916, "least_and_most_buckling_of_a_column_A": [0.35, 0.74], "volume_per_cation_site_A3": 27.19, "by_element": {"Ga": {"coordination": 3.9, "bond_A": 1.978, "bader_charge_e": 1.61}, "Er": {"coordination": 4.0, "bond_A": 2.213, "bader_charge_e": 1.9}, "N": {"coordination": 3.6, "bond_A": 2.042, "bader_charge_e": -1.73}}}, "r²SCAN": {"a_A": 3.445, "c_A": 5.337}, "PBEsol": {"a_A": 3.437, "c_A": 5.314}, "LDA": {"a_A": 3.405, "c_A": 5.261}, "gap_eV": {"r²SCAN+rVV10": 2.2, "r²SCAN": 2.22, "PBEsol": 1.78, "LDA": 1.94, "HSE06": 2.99}}, "layered hexagonal (held flat)": {"r²SCAN+rVV10": {"a_A": 3.601, "c_A": 4.752, "c_over_a": 1.32, "mean_u": 0.5, "least_and_most_buckling_of_a_column_A": [0.0, 0.0], "volume_per_cation_site_A3": 26.69, "by_element": {"Ga": {"coordination": 3.7, "bond_A": 1.999, "bader_charge_e": 1.61}, "Er": {"coordination": 4.7, "bond_A": 2.258, "bader_charge_e": 1.93}, "N": {"coordination": 3.7, "bond_A": 2.076, "bader_charge_e": -1.74}}}, "r²SCAN": {"a_A": 3.608, "c_A": 4.786}, "PBEsol": {"a_A": 3.606, "c_A": 4.728}, "LDA": {"a_A": 3.574, "c_A": 4.676}, "gap_eV": {"r²SCAN+rVV10": 1.53, "r²SCAN": 1.54, "PBEsol": 1.15, "LDA": 1.31, "HSE06": 2.24}, "last_filled_and_first_empty_levels'_shifts_from_the_wurtzite_phase_eV": {"HSE06": [0.71, -0.04]}}, "rock salt": {"search": "PET-MAD relaxed 51 starts, of which 33 kept this phase, and r²SCAN+rVV10 refined 3.", "r²SCAN+rVV10": {"a_A": 4.569, "volume_per_cation_site_A3": 23.85, "by_element": {"Ga": {"coordination": 4.5, "bond_A": 2.076, "bader_charge_e": 1.6}, "Er": {"coordination": 5.7, "bond_A": 2.343, "bader_charge_e": 1.95}, "N": {"coordination": 4.5, "bond_A": 2.157, "bader_charge_e": -1.75}}}, "r²SCAN": {"a_A": 4.599}, "PBEsol": {"a_A": 4.562}, "LDA": {"a_A": 4.519}, "gap_eV": {"r²SCAN+rVV10": 1.83, "r²SCAN": 1.77, "PBEsol": 1.37, "LDA": 1.55, "HSE06": 2.55}, "last_filled_and_first_empty_levels'_shifts_from_the_wurtzite_phase_eV": {"HSE06": [0.59, 0.15]}}, "zinc blende": {"search": "PET-MAD relaxed 51 starts, of which 51 kept this phase, and r²SCAN+rVV10 refined 2.", "r²SCAN+rVV10": {"a_A": 4.778, "volume_per_cation_site_A3": 27.28, "by_element": {"Ga": {"coordination": 4.0, "bond_A": 1.979, "bader_charge_e": 1.59}, "Er": {"coordination": 4.0, "bond_A": 2.211, "bader_charge_e": 1.89}, "N": {"coordination": 3.6, "bond_A": 2.042, "bader_charge_e": -1.72}}}, "r²SCAN": {"a_A": 4.792}, "PBEsol": {"a_A": 4.779}, "LDA": {"a_A": 4.733}, "gap_eV": {"r²SCAN+rVV10": 2.04, "r²SCAN": 2.05, "PBEsol": 1.61, "LDA": 1.75, "HSE06": 2.82}, "last_filled_and_first_empty_levels'_shifts_from_the_wurtzite_phase_eV": {"HSE06": [0.07, -0.1]}}}, "r²SCAN+rVV10_structure_of_the_wurtzite_phase": {"cell_A": [[10.315, 0.0, 0.0], [0.0, 11.911, 0.0], [0.0, 0.0, 10.624]], "fractional_positions": {"Ga": "0.9991 0.0064 0.9897; 0.1675 0.2388 0.9938; 0.9899 0.0088 0.5070; 0.1450 0.2554 0.5093; 0.9929 0.1693 0.7536; 0.1572 0.4102 0.7529; 0.9917 0.6684 0.2634; 0.1522 0.9213 0.2573; 0.9875 0.4937 0.5164; 0.9931 0.6702 0.7442; 0.1583 0.9207 0.7485; 0.3350 0.1753 0.2619; 0.5047 0.4080 0.2653; 0.5166 0.2486 0.5077; 0.5013 0.7518 0.9991; 0.5190 0.9230 0.2547; 0.5047 0.9107 0.7505; 0.8350 0.2503 0.9920; 0.6806 0.0016 0.5099; 0.8351 0.2507 0.5169; 0.6783 0.1635 0.7480; 0.8310 0.4154 0.7514; 0.6601 0.4941 0.9973; 0.8408 0.9092 0.2572; 0.6848 0.4996 0.5089; 0.8322 0.7440 0.5072; 0.6749 0.6674 0.7572; 0.8429 0.9194 0.7420", "Er": "0.0048 0.1535 0.2461; 0.1566 0.4084 0.2446; 0.9925 0.4943 0.9780; 0.1482 0.7641 0.0110; 0.1475 0.7598 0.4898; 0.3329 0.9985 0.0116; 0.5036 0.2524 0.9974; 0.3365 0.0075 0.4721; 0.3264 0.1596 0.7308; 0.5110 0.4180 0.7310; 0.3361 0.4957 0.0046; 0.3368 0.6752 0.2474; 0.3270 0.4893 0.4897; 0.5191 0.7565 0.5038; 0.3269 0.6753 0.7524; 0.6777 0.9966 0.9851; 0.6723 0.1617 0.2582; 0.8305 0.4192 0.2538; 0.8318 0.7541 0.9898; 0.6703 0.6645 0.2391", "N": "0.9969 0.9801 0.1751; 0.1822 0.2327 0.1792; 0.9890 0.1687 0.4559; 0.1342 0.4093 0.4498; 0.9992 0.0080 0.6902; 0.1415 0.2557 0.6914; 0.9986 0.1687 0.9421; 0.1677 0.3946 0.9407; 0.9965 0.5217 0.1846; 0.1498 0.7594 0.2283; 0.9779 0.6501 0.4494; 0.1401 0.9404 0.4348; 0.9960 0.4998 0.7061; 0.1437 0.7618 0.7005; 0.9983 0.6673 0.9236; 0.1543 0.9343 0.9309; 0.3388 0.0041 0.2302; 0.4913 0.2510 0.2094; 0.3300 0.1968 0.4553; 0.5279 0.4095 0.4576; 0.3347 0.9736 0.6875; 0.5192 0.2354 0.6919; 0.3259 0.1674 0.9358; 0.5091 0.4231 0.9334; 0.3454 0.4892 0.2255; 0.5062 0.7733 0.1869; 0.3352 0.6734 0.4584; 0.5307 0.9315 0.4359; 0.3131 0.4932 0.7021; 0.5213 0.7503 0.7075; 0.3337 0.6787 0.9701; 0.5010 0.9033 0.9325; 0.6831 0.9862 0.1940; 0.8401 0.2505 0.1757; 0.6788 0.1646 0.4653; 0.8342 0.4087 0.4641; 0.6739 0.9974 0.6982; 0.8343 0.2514 0.7006; 0.6829 0.1719 0.9330; 0.8104 0.4072 0.9360; 0.6469 0.4862 0.1820; 0.8498 0.7559 0.1979; 0.6857 0.6537 0.4452; 0.8377 0.9140 0.4484; 0.6918 0.5140 0.6916; 0.8325 0.7539 0.6957; 0.6529 0.6556 0.9474; 0.8567 0.9245 0.9213"}}, "run_times": ["one phase's search with PET-MAD, and its r²SCAN+rVV10 relaxations in our DFT code, 3 runs (96 atoms): 194 to 586 s each on 4 vCPUs (AMD EPYC).", "one phase's search with PET-MAD, and its r²SCAN+rVV10 relaxations in our DFT code, 3 runs (96 atoms): 193 to 432 s each on 8 vCPUs (AMD EPYC).", "one route's r²SCAN+rVV10 relaxations and elastic bands in our DFT code, with starts and steps from PET-MAD (96 atoms): 1,303 s on 4 vCPUs (AMD EPYC).", "r²SCAN+rVV10 single points in our DFT code, with a search for lower electronic states and Bader charges (96 atoms): 556 s on 16 vCPUs (AMD EPYC).", "the phases, bands and saddle relaxed again in r²SCAN, in our DFT code, with steps from PET-MAD (96 atoms): 1,028 s on 8 vCPUs (AMD EPYC).", "r²SCAN single points in our DFT code, with a search for lower electronic states (96 atoms): 272 s on 16 vCPUs (AMD EPYC).", "the phases, bands and saddle relaxed again in PBEsol, in our DFT code, with steps from PET-MAD (96 atoms): 737 s on 8 vCPUs (AMD EPYC).", "PBEsol single points in our DFT code, with a search for lower electronic states (96 atoms): 172 s on 16 vCPUs (AMD EPYC).", "the phases, bands and saddle relaxed again in LDA, in our DFT code, with steps from PET-MAD (96 atoms): 640 s on 8 vCPUs (AMD EPYC).", "LDA single points in our DFT code, with a search for lower electronic states (96 atoms): 164 s on 16 vCPUs (AMD EPYC).", "HSE06 single points in our DFT code, with a search for lower electronic states (96 atoms): 52 s on one H200."]}